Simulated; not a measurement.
{"formula": "HgCd2Te2Se", "space_group": "Cmc2_1", "property": "relaxed structure and formation energy", "method": {"name": "r²SCAN+rVV10", "program": "dft", "known_error": "On compounds with a large volume per atom in our tests, it missed measured formation enthalpies by 0.06 eV per atom and volumes by 1.7% on average. Its competing phases and elements may have used any of our builds. Put on one zero, their energies agreed within 0.13 meV per atom in nine of ten, but about one magnetic run in fifty ended in another state."}, "notes": ["A learned potential took the relaxation's first steps, and DFT finished it. No distortion of lower symmetry was looked for, except any that an order of spins or orbitals brings, so the crystal may be unstable against one.", "The values with spin–orbit coupling rest on a further run, with no atom moved. All the others leave it out.", "The hull is built from a list of measured and predicted phases of these elements, in the same method. Most of those were relaxed by a learned potential and then loosely by DFT, which in a few left the potential's cell as it was.", "Our list of phases has no other structure of this formula, so none was compared.", "Without spin–orbit coupling, a narrow gap in r²SCAN+rVV10 of a compound of Sb, Te, Hg or Tl can be too wide as well as too narrow.", "With spin–orbit coupling a gap in r²SCAN+rVV10 is usually too narrow, so it needn't be nearer the real one than the gap without."], "caution": "Some of these results are doubtful; see the notes after them.", "values": {"formation_energy_eV_per_atom": -0.433, "energy_above_hull_meV_per_atom": 35, "cohesive_energy_eV_per_atom": 2.29, "band_gap_eV": 0.59, "gap_is_direct": true, "least_direct_gap_eV": 0.59, "density_g_per_cm3": 6.46, "volume_Å3_per_atom": 32.56, "magnetic_order": "none", "formation_energy_with_spin_orbit_eV_per_atom": -0.433, "band_gap_with_spin_orbit_eV": 0.4, "least_direct_gap_with_spin_orbit_eV": 0.4, "dimensions_of_bonding": 3, "is_polar": true, "nearest_neighbours_Å": {"Cd–Se": 2.64, "Hg–Se": 2.67, "Hg–Te": 2.81}, "neighbours": {"Hg": "2 Se at 2.67 and 2.70 Å and 2 Te at 2.81 Å [HgSe₂Te₂ tetrahedron, angles 105 to 113°]", "Cd": "1 Se at 2.64 Å and 3 Te at 2.82 Å [CdSeTe₃ tetrahedron, angles 106 to 113°]", "Te": "1 Hg at 2.81 Å and 3 Cd at 2.82 Å", "Se": "2 Cd at 2.64 Å and 2 Hg at 2.67 and 2.70 Å"}, "lowest_mixture_of_other_formulas": [{"formula": "CdSe", "space_group": "P6_3mc", "share_of_atoms": 0.333, "formation_energy_eV_per_atom": -0.726, "structure_is_from": "the Materials Project"}, {"formula": "CdTe", "space_group": "F-43m", "share_of_atoms": 0.333, "formation_energy_eV_per_atom": -0.517, "structure_is_from": "the Materials Project"}, {"formula": "HgTe", "space_group": "F-43m", "share_of_atoms": 0.333, "formation_energy_eV_per_atom": -0.161, "structure_is_from": "the Materials Project"}], "energy_above_that_mixture_meV_per_atom": 35}, "structure": {"cell": {"a": 13.528, "b": 7.801, "c": 7.404}, "sites": [["Hg", "4a", 0, 0.1631, 0], ["Cd", "8b", 0.158, 0.3232, 0.4751], ["Te", "8b", 0.1656, 0.3336, 0.8561], ["Se", "4a", 0, 0.1575, 0.361]], "relaxed_in": "r²SCAN+rVV10", "before_relaxation": {"source": "a calculated one from the Alexandria database", "space_group": "Cmc2_1", "cell": {"a": 13.746, "b": 7.936, "c": 7.518}, "sites": [["Hg", "4a", 0, 0.1611, 0], ["Cd", "8b", 0.1587, 0.3242, 0.4788], ["Te", "8b", 0.1658, 0.3336, 0.8596], ["Se", "4a", 0, 0.16, 0.3637]]}}, "notes_on_the_results": {"notes": ["With a gap as narrow as this crystal's, r²SCAN+rVV10 can put the wrong valley lowest, as it does in Ge.", "Through its 2 Te and 2 Se, Hg shares corners with 2 Hg (Hg–Se–Hg 113°) and 10 Cd. Through its 3 Te and 1 Se, Cd shares corners with 5 Hg and 7 Cd (Cd–Se/Te–Cd 108 to 110°).", "The formation energy is relative to solid Hg, hcp Cd, trigonal Te and trigonal Se.", "No moments survive from a start with parallel spins.", "The band gap is direct, at Γ.", "Spin–orbit coupling changes the gap by at most a third, and on average narrows the direct gaps by under a third of the least one, so the bands are taken not to be inverted by it."]}, "run_times": {"relaxation_and_ground_state": ["The learned potential PET-MAD, first guess at the structure, which DFT may not use (12 atoms): 12 s on 4 vCPUs (Intel Xeon).", "r²SCAN+rVV10 single point, 4 runs (12 atoms): from 24 s (36 k-points) to 65 s (3×3×3 k-mesh, spin-polarised) on 4 vCPUs, summing to 3.3 min.", "r²SCAN+rVV10 relaxation (12 atoms, 60 k-points, 5 steps): 34 s on 4 vCPUs (AMD EPYC 9R45).", "r²SCAN+rVV10 single point with band energies, 2 runs (12 atoms, 72 k-points): 8 s (bands at 4 k-points) and 24 s (bands at 76 k-points) on 16 vCPUs (AMD EPYC).", "r²SCAN+rVV10+SOC single point with band energies (12 atoms, 36 k-points, bands at 9 k-points): 21 s on 16 vCPUs (AMD EPYC).", "r²SCAN+rVV10+SOC single point with band energies (12 atoms, 36 k-points, with a search for the band edges over many further k-points): 4 s on one H100 GPU.", "Together these used 31 vCPU-minutes and 4 s of an H100."]}}